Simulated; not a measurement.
{"case": "Li as an interstitial at the interface of Ge on Si₀.₂₅Ge₀.₇₅(001)", "method": "The results below are calculated by density functional theory, and not measured. Each follows the name of its functional. The learned potential PET-MAD relaxed 135 starting structures. From its lowest, the roomiest holes and displacements of the best, r²SCAN in our DFT code (PAW, 500 eV, Gaussian smearing of 0.1 eV) relaxed 28 to 0.02 eV/Å on a shifted 3×3 k-mesh, and gave the listed sites' values on 7×7. The cell keeps the clean superlattice's size. HSE06, also in our DFT code, ran on the whole cell at r²SCAN's structures. Its value is its difference from r²SCAN on 2×2, added to r²SCAN's. Taking that on 2×2 with another shift instead moves the energies and shifts that are given by up to 0.04 eV. Band edges are the bulk crystal's in the same functional, placed in the cell by the potential at its atoms. For the lower density, only each region's lowest site, and any undistorted rival of a distorted one, were relaxed again by r²SCAN in a wider cell, with spin where they had it and values on 4×4. The meshes leave a change of under about 0.03 eV between the densities unresolved. A site has spin only where a moment is given. Nothing has spin–orbit coupling.", "check_against_measurements": "Eight partition energies, of B, P and As between Si or Ge and SiGe and of Be and Zn at junctions on GaAs and InP, were compared with values worked out from measured concentrations, after scaling to the measured alloy where that differed. r²SCAN had the preferred side right in all eight and missed them by 0.05 eV (root mean square), and HSE06 by 0.07 eV, against 0.12 eV for guessing no preference. Arsenic was tested only against Ge, and the values on Si are means over two ordered alloys, of which that with 25% Ge gave P no preference. No measurement tested the segregation energies to the interface itself, the shifts, the offsets, any interstitial, any other dopant or host, or any other sort of junction.", "numerical_checks": "In 13 cases at such junctions, r²SCAN single points in VASP came within 0.02 eV of our DFT code's for one segregation energy each and any shift, and a finer k-mesh moved those by up to 0.02 eV. A longer search found no lower site for that energy. In eight more, with Li, Na, Cu, Br, Tl, Pb, Sc and Cd, r²SCAN in VASP came within 0.03 eV.", "limits": "This is one ordered interface at 0 K, with one dopant atom in each cell. It has no steps, dislocations, vacancies, clusters or second phases, which can dominate a real sample, and nothing tests whether so much of the dopant would dissolve.", "interface": "Calculated figures here are r²SCAN's, unless another method is named. The cell is a coherent (001) superlattice of 28 Å of Si₀.₂₅Ge₀.₇₅ and 29 Å of Ge, in the diamond structure, at r²SCAN's lattice constant of Si₀.₂₅Ge₀.₇₅ (a = 5.610 Å). The Ge is compressed by 1.2% in the plane. The Si₀.₂₅Ge₀.₇₅ is an ordered stand-in for the random alloy, in which every atom has one Si and three Ge neighbours. Its planes come in pairs, alternately of pure Ge and half Si, and it ends at both faces in one plane of pure Ge. The atoms and the period were relaxed in r²SCAN from the ideal lattice's sites. No intermixed or stepped interface was tried, and there are no dislocations.", "definitions": "The segregation energy is that of the cell with Li on the lowest site found at the interface, less that with it on the lowest found in one side's interior, both as an interstitial. It is negative where the dopant prefers the interface, which reaches from about 2.8 Å under the boundary to 2.9 Å over it. The boundary is the height at which Si₀.₂₅Ge₀.₇₅, below, meets Ge. The energies in sites count from that lowest site at the interface. Every cell is neutral and has one dopant, so in an interior too the dopants form a sheet. Its carriers can pass to the other side, 1 to 2 nm away, so that reference isn't a bulk crystal's at a set Fermi level. The shift is the rise that the dopant gives to the bands of Ge against those of Si₀.₂₅Ge₀.₇₅, from the electrostatic potential at each side's deep atoms, followed along its slope to the boundary. Only one of the cell's two interfaces is doped. An offset is the edge of Ge less that of Si₀.₂₅Ge₀.₇₅. Li was also tried in place of Ge or Si, with DFT only where the potential put that near the lowest. Sites that replace different atoms are compared at the chemical potentials that the crystals SiGe₃ and Ge set.", "warnings": ["The alloy is one ordered arrangement. In r²SCAN two such alloys on Si departed from a steady trend with Ge by about 0.1 eV in the conduction offset and 0.06 eV in donors' energies, so smaller values needn't have a random alloy's sign."], "dopant_density_in_1e14_per_cm2": 1.59, "segregation_energy_eV": {"from the interior of Si₀.₂₅Ge₀.₇₅": {"r2SCAN": 0.06, "HSE06": 0.05}, "from the interior of Ge": {"r2SCAN": -0.03, "HSE06": -0.03}}, "band_offset_shift_eV": {"r2SCAN": null, "HSE06": null}, "lowest_site_at_the_interface": {"relaxed_in": "r2SCAN", "place": "the interface", "sort": "as an interstitial", "height_over_the_boundary_A": 0.7, "neighbours": "10 Ge at 2.53 to 2.92 Å"}, "partition_energy_eV": {"inside Ge less inside Si₀.₂₅Ge₀.₇₅": {"r2SCAN": 0.09, "HSE06": 0.08}}, "band_offsets_eV": {"r2SCAN": {"clean": {"valence": 0.2, "conduction": 0.07}}, "HSE06": {"clean": {"valence": 0.21, "conduction": 0.06}}}, "at_a_lower_density_in_r2SCAN": {"dopant_density_in_1e14_per_cm2": 0.79, "segregation_energy_eV": {"from the interior of Si₀.₂₅Ge₀.₇₅": 0.01, "from the interior of Ge": 0.0}, "band_offset_shift_eV": null, "neighbours_at_the_interface": "10 Ge at 2.53 to 2.91 Å"}, "sites": [{"relaxed_in": "r2SCAN", "place": "the interior of Si₀.₂₅Ge₀.₇₅", "sort": "as an interstitial", "height_over_the_boundary_A": -16.1, "neighbours": "9 Ge at 2.52 to 2.86 Å and 1 Si at 2.54 Å", "counts_as_the_interface": false, "energy_eV": {"r2SCAN": -0.05}}, {"relaxed_in": "r2SCAN", "place": "the interior of Si₀.₂₅Ge₀.₇₅", "sort": "as an interstitial", "height_over_the_boundary_A": -11.9, "neighbours": "9 Ge at 2.52 to 2.86 Å and 1 Si at 2.54 Å", "counts_as_the_interface": false, "energy_eV": {"r2SCAN": -0.06, "HSE06": -0.05}}, {"relaxed_in": "r2SCAN", "place": "the interface", "sort": "as an interstitial", "height_over_the_boundary_A": -0.7, "neighbours": "9 Ge at 2.52 to 2.90 Å and 1 Si at 2.54 Å", "counts_as_the_interface": true, "energy_eV": {"r2SCAN": 0.02, "HSE06": 0.01}, "band_offset_shift_eV": {"r2SCAN": null, "HSE06": null}}, {"relaxed_in": "r2SCAN", "place": "the interface", "sort": "as an interstitial", "height_over_the_boundary_A": 0.7, "neighbours": "10 Ge at 2.53 to 2.92 Å", "counts_as_the_interface": true, "energy_eV": {"r2SCAN": 0.0, "HSE06": 0.0}, "band_offset_shift_eV": {"r2SCAN": null, "HSE06": null}}, {"relaxed_in": "r2SCAN", "place": "the interface", "sort": "as an interstitial", "height_over_the_boundary_A": 0.7, "neighbours": "9 Ge at 2.52 to 2.86 Å and 1 Si at 2.90 Å", "counts_as_the_interface": true, "energy_eV": {"r2SCAN": 0.05}, "band_offset_shift_eV": {"r2SCAN": null}}, {"relaxed_in": "r2SCAN", "place": "the interface", "sort": "as an interstitial", "height_over_the_boundary_A": 2.1, "neighbours": "10 Ge at 2.53 to 2.90 Å", "counts_as_the_interface": true, "energy_eV": {"r2SCAN": 0.03}, "band_offset_shift_eV": {"r2SCAN": null}}, {"relaxed_in": "r2SCAN", "place": "the interior of Ge", "sort": "as an interstitial", "height_over_the_boundary_A": 13.6, "neighbours": "10 Ge at 2.53 to 2.90 Å", "counts_as_the_interface": false, "energy_eV": {"r2SCAN": 0.03, "HSE06": 0.03}}, {"relaxed_in": "r2SCAN", "place": "the interior of Ge", "sort": "as an interstitial", "height_over_the_boundary_A": 15.0, "neighbours": "10 Ge at 2.53 to 2.90 Å", "counts_as_the_interface": false, "energy_eV": {"r2SCAN": 0.03}}], "change_in_an_electrons_potential_energy": {"about": "In r²SCAN, with the dopant on that lowest site: the median over the other atoms in slices of 4 Å, against the deep atoms of Si₀.₂₅Ge₀.₇₅.", "height_over_the_boundary_A": [-26, -22, -18, -14, -11, -6, -2, 2, 6, 10, 14, 18, 22, 26], "eV": [0.02, 0.02, 0.02, 0.01, -0.02, -0.11, -0.3, -0.4, -0.23, -0.13, -0.07, -0.03, -0.01, 0.01]}, "why_null": ["For r²SCAN's shift, HSE06's shift, the lower density's shift and a shift in sites: the doped cell has a partly filled band or bent bands, so that the shift depends on where it's read."], "structures": {"about": "Cartesian positions in Å, both relaxed in r²SCAN. The doped one has the lowest site at the interface, and began from PET-MAD's relaxed structure. Atoms count from 1.", "cell": [[7.9337, 0.0, 0.0], [0.0, 7.9337, 0.0], [0.0, 0.0, 56.6369]], "boundary_z": 28.04, "clean": ["Ge 3.970 2.015 0.713", "Ge 0.004 5.982 0.713", "Ge 3.971 5.920 0.713", "Ge 0.004 1.953 0.713", "Si 0.030 0.001 2.122", "Si 3.997 3.967 2.122", "Ge 3.938 0.001 2.108", "Ge -0.028 3.967 2.108", "Si 1.968 0.000 3.495", "Si 5.935 3.967 3.495", "Ge 5.970 0.001 3.479", "Ge 2.004 3.967 3.479", "Ge 1.986 1.965 4.889", "Ge 5.952 5.932 4.889", "Ge 1.985 5.969 4.889", "Ge 5.952 2.003 4.889", "Ge 3.969 2.007 6.322", "Ge 0.002 5.974 6.322", "Ge 3.969 5.927 6.322", "Ge 0.002 1.960 6.322", "Si 0.023 0.000 7.724", "Si 3.990 3.967 7.724", "Ge 3.944 0.000 7.723", "Ge -0.023 3.967 7.723", "Si 1.964 0.000 9.097", "Si 5.931 3.967 9.097", "Ge 5.973 0.000 9.094", "Ge 2.006 3.967 9.094", "Ge 1.984 1.962 10.497", "Ge 5.951 5.929 10.497", "Ge 1.984 5.972 10.497", "Ge 5.950 2.005 10.497", "Ge 3.967 2.005 11.931", "Ge 0.001 5.972 11.931", "Ge 3.967 5.928 11.930", "Ge 0.000 1.961 11.930", "Si 0.020 0.000 13.332", "Si 3.988 3.967 13.331", "Ge 3.945 0.000 13.333", "Ge -0.022 3.967 13.333", "Si 1.962 0.000 14.704", "Si 5.929 3.967 14.705", "Ge 5.972 -0.001 14.704", "Ge 2.006 3.966 14.704", "Ge 1.983 1.961 16.106", "Ge 5.949 5.928 16.106", "Ge 1.982 5.972 16.105", "Ge 5.949 2.005 16.106", "Ge 3.966 2.004 17.539", "Ge -0.001 5.971 17.539", "Ge 3.966 5.928 17.539", "Ge -0.001 1.961 17.539", "Si 0.019 0.000 18.939", "Si 3.986 3.966 18.939", "Ge 3.944 -0.001 18.942", "Ge -0.023 3.966 18.942", "Si 1.960 -0.001 20.312", "Si 5.927 3.966 20.312", "Ge 5.972 -0.001 20.313", "Ge 2.005 3.966 20.313", "Ge 1.981 1.960 21.714", "Ge 5.948 5.926 21.714", "Ge 1.981 5.973 21.714", "Ge 5.948 2.006 21.714", "Ge 3.964 2.002 23.147", "Ge -0.003 5.969 23.147", "Ge 3.964 5.931 23.147", "Ge -0.003 1.964 23.147", "Si 0.015 0.000 24.541", "Si 3.982 3.966 24.541", "Ge 3.946 -0.001 24.557", "Ge -0.021 3.966 24.557", "Si 1.952 -0.001 25.914", "Si 5.919 3.966 25.914", "Ge 5.978 -0.001 25.928", "Ge 2.011 3.966 25.929", "Ge 1.978 1.952 27.324", "Ge 5.945 5.919 27.324", "Ge 1.978 5.980 27.323", "Ge 5.945 2.013 27.323", "Ge 3.962 1.975 28.755", "Ge -0.005 5.942 28.755", "Ge 3.962 5.959 28.755", "Ge -0.005 1.992 28.755", "Ge -0.013 0.000 30.176", "Ge 3.954 3.967 30.176", "Ge 3.972 0.000 30.192", "Ge 0.005 3.967 30.192", "Ge 1.976 0.000 31.605", "Ge 5.943 3.967 31.606", "Ge 5.951 0.000 31.622", "Ge 1.984 3.967 31.621", "Ge 1.980 1.980 33.043", "Ge 5.947 5.946 33.044", "Ge 1.980 5.954 33.043", "Ge 5.947 1.987 33.043", "Ge 3.964 1.982 34.473", "Ge -0.003 5.949 34.473", "Ge 3.964 5.952 34.473", "Ge -0.003 1.985 34.473", "Ge -0.004 0.001 35.902", "Ge 3.963 3.967 35.901", "Ge 3.966 0.000 35.904", "Ge -0.001 3.967 35.904", "Ge 1.981 0.000 37.332", "Ge 5.948 3.967 37.331", "Ge 5.949 0.000 37.334", "Ge 1.982 3.967 37.334", "Ge 1.982 1.983 38.762", "Ge 5.948 5.950 38.762", "Ge 1.981 5.951 38.762", "Ge 5.948 1.984 38.762", "Ge 3.965 1.984 40.192", "Ge -0.002 5.950 40.192", "Ge 3.965 5.951 40.192", "Ge -0.002 1.984 40.192", "Ge -0.001 0.000 41.621", "Ge 3.966 3.967 41.622", "Ge 3.966 0.000 41.622", "Ge -0.001 3.967 41.622", "Ge 1.983 0.001 43.051", "Ge 5.950 3.967 43.052", "Ge 5.950 0.001 43.051", "Ge 1.983 3.968 43.051", "Ge 1.983 1.985 44.481", "Ge 5.950 5.951 44.481", "Ge 1.983 5.951 44.481", "Ge 5.950 1.984 44.481", "Ge 3.966 1.984 45.911", "Ge 0.000 5.951 45.911", "Ge 3.966 5.950 45.911", "Ge 0.000 1.983 45.911", "Ge 0.001 0.000 47.342", "Ge 3.968 3.967 47.342", "Ge 3.966 0.001 47.340", "Ge 0.000 3.967 47.340", "Ge 1.985 0.001 48.772", "Ge 5.952 3.968 48.772", "Ge 5.949 0.001 48.769", "Ge 1.983 3.968 48.769", "Ge 1.984 1.986 50.200", "Ge 5.951 5.953 50.200", "Ge 1.985 5.950 50.200", "Ge 5.951 1.983 50.200", "Ge 3.968 1.988 51.630", "Ge 0.001 5.955 51.630", "Ge 3.968 5.947 51.630", "Ge 0.001 1.980 51.630", "Ge 0.006 0.001 53.068", "Ge 3.972 3.967 53.068", "Ge 3.965 0.000 53.051", "Ge -0.002 3.968 53.052", "Ge 1.995 0.001 54.497", "Ge 5.961 3.967 54.498", "Ge 5.944 0.001 54.481", "Ge 1.976 3.968 54.481", "Ge 1.987 1.993 55.918", "Ge 5.954 5.960 55.918", "Ge 1.987 5.942 55.918", "Ge 5.954 1.975 55.918"], "doped": ["Ge 3.972 2.015 0.701", "Ge 0.005 5.982 0.701", "Ge 3.972 5.921 0.701", "Ge 0.005 1.954 0.701", "Si 0.031 0.001 2.108", "Si 3.998 3.968 2.108", "Ge 3.939 0.001 2.094", "Ge -0.028 3.968 2.094", "Si 1.968 0.001 3.478", "Si 5.935 3.968 3.478", "Ge 5.971 0.001 3.462", "Ge 2.004 3.968 3.462", "Ge 1.985 1.966 4.869", "Ge 5.952 5.932 4.869", "Ge 1.985 5.970 4.869", "Ge 5.952 2.003 4.869", "Ge 3.968 2.007 6.299", "Ge 0.001 5.974 6.299", "Ge 3.968 5.927 6.299", "Ge 0.002 1.961 6.299", "Si 0.022 0.000 7.699", "Si 3.989 3.967 7.699", "Ge 3.944 0.000 7.697", "Ge -0.023 3.967 7.697", "Si 1.963 0.000 9.068", "Si 5.930 3.967 9.068", "Ge 5.972 0.000 9.065", "Ge 2.005 3.967 9.065", "Ge 1.982 1.962 10.465", "Ge 5.949 5.929 10.465", "Ge 1.982 5.972 10.465", "Ge 5.949 2.005 10.465", "Ge 3.966 2.006 11.896", "Ge -0.001 5.973 11.896", "Ge 3.966 5.928 11.896", "Ge -0.001 1.961 11.896", "Si 0.019 0.000 13.295", "Si 3.986 3.967 13.294", "Ge 3.942 0.000 13.295", "Ge -0.024 3.967 13.294", "Si 1.961 0.000 14.665", "Si 5.927 3.967 14.663", "Ge 5.970 0.000 14.662", "Ge 2.003 3.967 14.662", "Ge 1.980 1.962 16.062", "Ge 5.947 5.928 16.060", "Ge 1.980 5.972 16.062", "Ge 5.947 2.007 16.060", "Ge 3.964 2.008 17.492", "Ge -0.004 5.973 17.492", "Ge 3.964 5.927 17.492", "Ge -0.004 1.962 17.492", "Si 0.016 0.001 18.890", "Si 3.984 3.968 18.893", "Ge 3.941 0.001 18.890", "Ge -0.027 3.967 18.894", "Si 1.957 0.000 20.254", "Si 5.924 3.967 20.263", "Ge 5.969 0.001 20.260", "Ge 2.002 3.967 20.260", "Ge 1.978 1.957 21.654", "Ge 5.945 5.929 21.660", "Ge 1.978 5.977 21.654", "Ge 5.945 2.006 21.660", "Ge 3.960 2.000 23.090", "Ge -0.003 5.977 23.091", "Ge 3.960 5.935 23.090", "Ge -0.003 1.957 23.091", "Si 0.023 0.001 24.494", "Si 3.962 3.967 24.476", "Ge 3.932 0.000 24.505", "Ge -0.002 3.967 24.487", "Si 1.950 0.001 25.871", "Si 5.919 3.968 25.802", "Ge 5.974 0.001 25.861", "Ge 2.010 3.968 25.886", "Ge 1.978 1.952 27.278", "Ge 5.946 5.866 27.256", "Ge 1.978 5.985 27.278", "Ge 5.946 2.070 27.255", "Ge 3.942 1.996 28.739", "Ge 0.016 5.928 28.740", "Ge 3.941 5.943 28.740", "Ge 0.016 2.011 28.740", "Ge 0.055 0.003 30.213", "Ge 3.963 3.970 30.185", "Ge 3.912 0.003 30.228", "Ge 0.000 3.969 30.200", "Ge 1.980 0.003 31.698", "Ge 5.945 3.970 31.616", "Ge 5.953 0.003 31.636", "Ge 1.985 3.969 31.620", "Ge 1.982 2.013 33.084", "Ge 5.949 5.945 33.057", "Ge 1.983 5.926 33.083", "Ge 5.949 1.995 33.057", "Ge 3.974 1.987 34.499", "Ge -0.009 5.950 34.498", "Ge 3.974 5.952 34.499", "Ge -0.009 1.990 34.499", "Ge -0.002 0.003 35.922", "Ge 3.972 3.970 35.928", "Ge 3.968 0.003 35.925", "Ge -0.005 3.970 35.931", "Ge 1.983 0.003 37.350", "Ge 5.950 3.970 37.362", "Ge 5.951 0.003 37.354", "Ge 1.984 3.970 37.352", "Ge 1.984 1.987 38.780", "Ge 5.951 5.955 38.785", "Ge 1.984 5.954 38.780", "Ge 5.951 1.985 38.785", "Ge 3.966 1.986 40.210", "Ge 0.002 5.954 40.210", "Ge 3.966 5.955 40.210", "Ge 0.002 1.986 40.210", "Ge 0.002 0.003 41.638", "Ge 3.967 3.970 41.636", "Ge 3.967 0.003 41.638", "Ge 0.001 3.970 41.636", "Ge 1.985 0.003 43.067", "Ge 5.951 3.970 43.064", "Ge 5.951 0.003 43.064", "Ge 1.984 3.970 43.064", "Ge 1.985 1.988 44.493", "Ge 5.952 5.954 44.491", "Ge 1.985 5.953 44.493", "Ge 5.952 1.987 44.491", "Ge 3.969 1.988 45.919", "Ge 0.001 5.954 45.919", "Ge 3.969 5.953 45.919", "Ge 0.001 1.986 45.919", "Ge 0.002 0.003 47.348", "Ge 3.970 3.970 47.348", "Ge 3.968 0.003 47.345", "Ge 0.001 3.970 47.346", "Ge 1.987 0.003 48.775", "Ge 5.954 3.970 48.776", "Ge 5.951 0.003 48.773", "Ge 1.984 3.970 48.773", "Ge 1.986 1.988 50.201", "Ge 5.953 5.955 50.202", "Ge 1.986 5.952 50.201", "Ge 5.953 1.985 50.202", "Ge 3.970 1.990 51.629", "Ge 0.003 5.957 51.629", "Ge 3.970 5.949 51.629", "Ge 0.003 1.982 51.629", "Ge 0.007 0.002 53.065", "Ge 3.974 3.969 53.065", "Ge 3.966 0.002 53.048", "Ge -0.001 3.969 53.048", "Ge 1.996 0.002 54.492", "Ge 5.963 3.969 54.491", "Ge 5.945 0.002 54.475", "Ge 1.978 3.969 54.475", "Ge 1.988 1.994 55.910", "Ge 5.955 5.961 55.910", "Ge 1.988 5.943 55.909", "Ge 5.955 1.977 55.909", "Li 5.946 0.002 28.713"]}, "run_times": ["r²SCAN relaxation in our DFT code, 23 runs (160 to 161 atoms): 164 to 612 s each on 16 vCPUs (AMD EPYC).", "search of the dopant's sites with the learned potential PET-MAD (160 atoms): 294 s on 16 vCPUs (Intel Xeon).", "r²SCAN relaxation in our DFT code, 10 runs (161 to 321 atoms): 189 to 635 s each on 32 vCPUs (AMD EPYC).", "r²SCAN single point in our DFT code, 14 runs (160 to 161 atoms): 208 to 337 s each on 32 vCPUs (AMD EPYC).", "HSE06 single point in our DFT code, 10 runs (160 to 161 atoms): 145 to 204 s each on 32 vCPUs (AMD EPYC).", "r²SCAN single point in our DFT code, 10 runs (160 to 161 atoms): 78 to 105 s each on 16 vCPUs (AMD EPYC).", "r²SCAN single point in our DFT code, 4 runs (320 to 321 atoms): 223 to 414 s each on 60 vCPUs (AMD EPYC, Intel Xeon).", "r²SCAN band edges of a bulk crystal in our DFT code, 4 runs (2 to 8 atoms): 4 to 10 s each on 16 vCPUs (AMD EPYC).", "HSE06 band edges of a bulk crystal in our DFT code, 2 runs (2 to 8 atoms): 7 to 23 s each on 16 vCPUs (AMD EPYC)."]}